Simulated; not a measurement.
{"series": "Reduction of M(VI) with 1 × fluoride, at a net charge of 0, to M(V), with no proton", "what_changes": "the element M", "about": "These values are gathered from the members' own records, and the series may have further members that aren't given here. A pair of members is compared in the methods that have both. The methods disagree on it if two put it in opposite orders, each by more than any stated margin, and it's otherwise too close to tell if one is within that margin. Signs are counted likewise. A percentage is null where the mean size is within the margin. Agreement between methods doesn't show that they're right.", "quantities": [{"quantity": "standard potential against the hydrogen electrode, in V, with 12 outer waters", "methods_and_checks": ["Single points in def2-TZVPD and SMD water, with any CCSD(T) in a local approximation (DLPNO) and near its basis limit, on B3LYP-D4's structures and vibrations of the lowest forms that a learned potential proposed, at 25 °C. Any CCSD(T) has ωB97M-V's outer waters. All methods share their arrangements, which scatter by about 6 kJ/mol a solute, so small differences between members may be chance. Against 76 potentials that were measured, or follow from measured constants, ωB97M-V's values with 12 outer waters were 0.20 V off on average (34% of their mean size), with a mean error of +0.12. The other methods' average misses were: PBE0-D3(BJ) 0.19, r²SCAN-D4 0.31, CCSD(T) 0.08 (on 12). Between like-charged cases that differ only in the ion or the ligand, the 104 changes were off by 35% of their measured mean size, and 96% of the 83 of 0.2 V or more had the right sign. Within one oxidation state, the 46 changes were off by 14% of their measured mean size, and 100% of the 35 of 0.2 V or more had the right sign. The check of ωB97M-V, whose marks were 0.3 V, 50% and 85%, was passed."], "members": [{"member": "Mo", "note": "[MoO₂F(OH)(H₂O)₂] + e⁻ ⇌ [MoOF(OH)₃(H₂O)]⁻.", "ωB97M-V": 0.06, "PBE0-D3(BJ)": -0.07, "r²SCAN-D4": -0.39}, {"member": "W", "note": "[WO₂F(OH)(H₂O)₂] + e⁻ ⇌ [WOF(OH)₃]⁻ + H₂O.", "ωB97M-V": -0.62, "PBE0-D3(BJ)": -0.57, "r²SCAN-D4": -0.91}], "agreement": {"margin": 0.05, "all methods": {"on_each_member's_sign": {"agree": 1, "disagree": 1}, "on_each_pair's_order": {"agree": 1, "disagree": 0}}, "PBE0-D3(BJ) against ωB97M-V": {"on_each_member's_sign": {"agree": 1, "disagree": 1}, "on_each_pair's_order": {"agree": 1, "disagree": 0}, "mean_difference": -0.04, "mean_absolute_difference_as_percent_of_the_mean_size": 26.5, "mean_absolute_difference_in_changes_between_members_as_percent_of_their_mean_size": 26.5}, "r²SCAN-D4 against ωB97M-V": {"on_each_member's_sign": {"agree": 1, "disagree": 1}, "on_each_pair's_order": {"agree": 1, "disagree": 0}, "mean_difference": -0.37, "mean_absolute_difference_as_percent_of_the_mean_size": 108.8, "mean_absolute_difference_in_changes_between_members_as_percent_of_their_mean_size": 23.5}}}, {"quantity": "standard potential against the hydrogen electrode, in V, with no outer waters", "methods_and_checks": ["Single points in def2-TZVPD and SMD water, with any CCSD(T) in a local approximation (DLPNO) and near its basis limit, on B3LYP-D4's structures and vibrations of the lowest forms that a learned potential proposed, at 25 °C. Each species' form was chosen by ωB97M-V, allowing for outer waters, and so needn't be its lowest without them, or in another method. Against 76 potentials that were measured, or follow from measured constants, ωB97M-V's values with no outer waters were 0.47 V off on average (83% of their mean size), with a mean error of +0.43. The other methods' average misses were: PBE0-D3(BJ) 0.36, r²SCAN-D4 0.27, LC-ωPBE-D3(BJ) 0.44, CCSD(T) 0.29 (on 12). Between like-charged cases that differ only in the ion or the ligand, the 104 changes were off by 29% of their measured mean size, and 99% of the 83 of 0.2 V or more had the right sign. Within one oxidation state, the 46 changes were off by 18% of their measured mean size, and 100% of the 35 of 0.2 V or more had the right sign. The check of ωB97M-V, whose marks were 0.3 V, 50% and 85%, was missed."], "members": [{"member": "Mo", "note": "[MoO₂F(OH)(H₂O)₂] + e⁻ ⇌ [MoOF(OH)₃(H₂O)]⁻.", "ωB97M-V": 0.09, "PBE0-D3(BJ)": -0.18, "r²SCAN-D4": -0.48, "LC-ωPBE-D3(BJ)": 0.02}, {"member": "W", "note": "[WO₂F(OH)(H₂O)₂] + e⁻ ⇌ [WOF(OH)₃]⁻ + H₂O.", "ωB97M-V": -0.42, "PBE0-D3(BJ)": -0.61, "r²SCAN-D4": -0.9, "LC-ωPBE-D3(BJ)": -0.47}], "agreement": {"margin": 0.05, "all methods": {"on_each_member's_sign": {"agree": 1, "disagree": 1}, "on_each_pair's_order": {"agree": 1, "disagree": 0}}, "PBE0-D3(BJ) against ωB97M-V": {"on_each_member's_sign": {"agree": 1, "disagree": 1}, "on_each_pair's_order": {"agree": 1, "disagree": 0}, "mean_difference": -0.23, "mean_absolute_difference_as_percent_of_the_mean_size": 90.2, "mean_absolute_difference_in_changes_between_members_as_percent_of_their_mean_size": 15.7}, "r²SCAN-D4 against ωB97M-V": {"on_each_member's_sign": {"agree": 1, "disagree": 1}, "on_each_pair's_order": {"agree": 1, "disagree": 0}, "mean_difference": -0.525, "mean_absolute_difference_as_percent_of_the_mean_size": 205.9, "mean_absolute_difference_in_changes_between_members_as_percent_of_their_mean_size": 17.6}, "LC-ωPBE-D3(BJ) against ωB97M-V": {"on_each_member's_sign": {"agree": 1, "disagree": 0, "too_close_to_tell": 1}, "on_each_pair's_order": {"agree": 1, "disagree": 0}, "mean_difference": -0.06, "mean_absolute_difference_as_percent_of_the_mean_size": 23.5, "mean_absolute_difference_in_changes_between_members_as_percent_of_their_mean_size": 3.9}}}]}